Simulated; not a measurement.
{"formula": "BaZnSi", "space_group": "P6_3/mmc", "property": "surface energy and work function", "of": {"face": "(1 0 -1 2)", "termination": "ZnSi, with 2 Ba at 0.50 Å beneath it as cut"}, "method": {"name": "r²SCAN on a slab", "program": "dft", "known_error": "In our r²SCAN tests, work functions were 0.2 eV too low on average and up to 0.7 (37 faces of 16 crystals), and five elements' mean surface energies within 21% of measurement; compounds' are untested."}, "notes": ["The surface stress is rough: in our test on one face of a metal, it went from 0.8 to 1.9 N/m with the mesh and the thickness.", "The cut breaks 11.1 Ba–Si (3.52 Å), 11.1 Ba–Zn (3.52 Å) and 3.7 Zn–Si (2.51 Å) bonds per nm², for the two new faces together.", "The slab is bare and stoichiometric. A learned potential (PET-OMat) chose its cut and starting positions, from which r²SCAN relaxed it. A reconstruction may have been missed, and no other thickness was tried."], "caution": "Some of these results are doubtful; see the notes after them.", "values": {"surface_energy_J_per_m2": 0.72, "work_function_eV": 2.92, "tensile_surface_stress_averaged_over_directions_N_per_m": 0.3, "outer_atoms_move_out_from_slab_middle_A": {"Si": -0.28, "Zn": -0.34}}, "structure": {"cell": {"a": 4.351, "c": 9.844}, "sites": [["Ba", "2a", 0, 0, 0], ["Zn", "2c", "1/3", "2/3", 0.25], ["Si", "2d", "1/3", "2/3", 0.75]], "relaxed_in": "r²SCAN", "starting_structure": "a measured one from the Crystallography Open Database", "slab": {"atoms": 30, "thickness_A": 15.0, "surface_cell": {"a": 4.35, "b": 12.4, "gamma": 90.0}}}, "ground_state": {"method": "r²SCAN", "program": "dft", "energy_above_hull_meV_per_atom": 0, "magnetic_order": "none"}, "notes_on_the_results": {"notes": ["Those differ slightly, which adds to the error of any difference between the runs, and can by itself fail a check."]}, "run_times": {"this_property": ["The learned potential PET-OMat, first guess at the structure, which DFT may not use (6 atoms): 10 s on 4 vCPUs (AMD EPYC).", "The learned potential PET-OMat, screening and relaxations of candidate slabs, 3 runs (at most 112 atoms): from 24 s (1 face) to 3.0 min (13 faces) on 16 vCPUs, summing to 4.1 min.", "r²SCAN relaxation in a fixed cell, 4 runs (cell with vacuum, 5 steps): from 21 s (24 atoms, 45 k-points) to 1.9 min (24 atoms, 36 k-points) on 16 vCPUs, summing to 3.8 min.", "r²SCAN single point, 5 runs: from 14 s (12 atoms, 728 k-points) to 1.9 min (48 atoms, 42 k-points, cell with vacuum) on 16 vCPUs, summing to 3.9 min.", "r²SCAN single point, 2 runs (6 atoms): 2.3 min (1,430 k-points) and 2.3 min (1,482 k-points) on 4 vCPUs (Intel Xeon).", "r²SCAN single point (24 atoms, 104 k-points, cell with vacuum): 1.7 min on 16 vCPUs (Intel Xeon).", "Together these used 3.9 vCPU-hours.", "These runs were for 4 cuts of its faces together."]}}